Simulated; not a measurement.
{"formula": "Tl3Cu2CrF9", "space_group": "C2/m", "property": "a calculation that gave no result", "of": {"calculation": "a sum over the Fermi surface"}, "method": {"name": "a sum over the Fermi surface, for the crystal as relaxed in r²SCAN+U (U = 3 eV on Cu and 1 eV on Cr)", "program": "dft"}, "notes": ["The remaining notes are on the crystal's structure and ground state.", "r²SCAN+U can choose the wrong magnetic order, or give one to a crystal that really has none."], "caution": "The crystal's structure or ground state is in some doubt; see the notes after the results.", "structure": {"cell": {"a": 10.697, "b": 5.654, "c": 7.269, "beta": 96.59}, "sites": [["Tl", "2a", 0, 0, 0], ["Tl", "4i", 0.3315, 0, 0.685], ["Cu", "4i", 0.3393, 0, 0.16], ["Cr", "2c", 0, 0, 0.5], ["F", "2b", 0, 0.5, 0], ["F", "4e", 0.25, 0.25, 0], ["F", "4i", 0.1394, 0, 0.3571], ["F", "8j", 0.082, 0.2425, 0.6585]], "relaxed_in": "r²SCAN+U (U = 3 eV on Cu and 1 eV on Cr)", "starting_structure": "a calculated one from the Alexandria database"}, "ground_state": {"method": "r²SCAN+U", "program": "dft", "energy_above_hull_meV_per_atom": 31, "magnetic_order": "ferromagnetic", "kind_of_order_is_decided_in_this_method": false}, "notes_on_the_results": {"notes": ["The sums over the Fermi surface didn't settle. Its pockets are too small for the densest k-meshes that were used.", "The remaining notes are on the crystal's structure and ground state.", "The crystal's relaxation began in space group P-3m1 with 15 atoms in the primitive cell, and didn't keep that symmetry.", "The lowest calculated mixture of competing phases rests on the fitted energy of Cu, with which that metal's compounds are usually off by 0.1 eV for each of its atoms, and seldom by over 0.3. Alloys and other metal-rich compounds of Cu are left out in r²SCAN+U, and one of them might lower the mixture.", "The magnetic order is undecided, since the lowest states are too close to rank with confidence.", "The crystal comes out as a metal with its U, which suits insulators: a U favours moments, and an order of charges or orbitals that would open a gap can be missed."]}, "run_times": {"this_calculation": ["r²SCAN+U single point with band energies, 45 runs (15 atoms, 480 k-points, spin-polarised): from 31 s (bands at 492 k-points) to 2.9 min (bands at 586 k-points) on 16 vCPUs, summing to 68 min.", "BoltzTraP2, band interpolation and Boltzmann transport, 4 runs (15 atoms, 2 bands): from 2 s (93 irreducible k-points) to 21 s (1,969 irreducible k-points) on 4 vCPUs (AMD EPYC), summing to 29 s.", "BoltzTraP2, band interpolation and Boltzmann transport, 2 runs (15 atoms, 2 bands): 77 s (5,730 irreducible k-points) and 12 min (15,806 irreducible k-points) on 32 vCPUs (AMD EPYC).", "Together these used 25 vCPU-hours."]}}